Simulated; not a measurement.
{"formula": "Li2AgTcF8", "space_group": "Cmmm", "property": "relaxed structure and formation energy", "method": {"name": "r²SCAN", "program": "dft", "known_error": "On oxides and halides in our tests, it missed measured formation enthalpies by 0.07 eV per atom and volumes by 1% on average. Its competing phases and elements may have used any of our builds. Put on one zero, their energies agreed within 0.13 meV per atom in nine of ten, but about one magnetic run in fifty ended in another state."}, "notes": ["The hull is built from a list of measured and predicted phases of these elements, in the same method. Most of those were relaxed by a learned potential and then loosely by DFT, which in a few left the potential's cell as it was.", "In our tests the cohesive energies of 22 transition metals missed by 0.4 eV per atom on average, and a compound carries its elements' errors in proportion.", "The density takes Tc's mass number as 98.", "A label such as F1 counts that element's sites, in the structure's order.", "The formation energy is relative to bcc Li, fcc Ag, hcp Tc and F₂ molecules.", "Our list of phases has no other structure of this formula, so none was compared.", "Technetium has no stable isotope, so this crystal is radioactive.", "Its gap is called direct or indirect in the zone of the magnetic cell, which is twice as large as the crystal's primitive cell and folds its bands.", "r²SCAN can choose the wrong magnetic order, or give one to a crystal that really has none."], "caution": "Some of these results are doubtful; see the notes after them.", "values": {"formation_energy_eV_per_atom": -2.426, "energy_above_hull_meV_per_atom": 36, "cohesive_energy_eV_per_atom": 4.04, "band_gap_eV": 0.68, "gap_is_direct": false, "least_direct_gap_eV": 0.7, "density_g_per_cm3": 4.25, "volume_Å3_per_atom": 12.09, "magnetic_order": "antiferromagnetic", "kind_of_order_is_decided_in_this_method": true, "net_moment_μB_per_formula_unit": 0.0, "dimensions_of_bonding": 3, "is_polar": false, "nearest_neighbours_Å": {"Tc–F": 1.93, "Li–F": 2.0, "Ag–F": 2.03}, "neighbours": {"Li": "6 F (4 at 2.00 and 2 at 2.27 Å) [LiF₆ octahedron, uneven bonds, angles 73 to 105°]", "Ag": "6 F (2 at 2.03 and 4 at 2.35 Å, the nearest two 180° apart)", "Tc": "6 F (2 at 1.93 and 4 at 1.94 Å) [TcF₆ octahedron, angles 85 to 95°]", "F1": "2 Li at 2.00 Å and 1 Ag at 2.03 Å", "F2": "1 Tc at 1.93 Å and 2 Li at 2.27 Å", "F3": "1 Tc at 1.94 Å, 1 Li at 2.00 Å and 1 Ag at 2.35 Å"}, "shortest_distances_of_other_pairs_Å": {"Li–Li": 3.14, "Ag–Tc": 3.39, "Li–Ag": 3.63, "Li–Tc": 3.74}, "lowest_mixture_of_other_formulas": [{"formula": "Li2TcF6", "space_group": "P4_2/mnm", "share_of_atoms": 0.75, "formation_energy_eV_per_atom": -2.84, "structure_is_by_analogy": true}, {"formula": "AgF2", "space_group": "Pbca", "share_of_atoms": 0.25, "formation_energy_eV_per_atom": -1.328, "structure_is_from": "the Materials Project"}], "energy_above_that_mixture_meV_per_atom": 36}, "structure": {"cell": {"a": 6.537, "b": 6.552, "c": 6.775}, "sites": [["Li", "4k", 0, 0, 0.2315], ["Ag", "2b", 0.5, 0, 0], ["Tc", "2c", 0.5, 0, 0.5], ["F", "4i", 0, 0.1896, 0], ["F", "4j", 0, 0.2062, 0.5], ["F", "8o", 0.2999, 0, 0.2889]], "relaxed_in": "r²SCAN", "before_relaxation": {"source": "a calculated one from the Alexandria database", "space_group": "Cmmm", "cell": {"a": 6.65, "b": 6.732, "c": 6.993}, "sites": [["Li", "4k", 0, 0, 0.219], ["Ag", "2b", 0.5, 0, 0], ["Tc", "2c", 0.5, 0, 0.5], ["F", "4i", 0, 0.1882, 0], ["F", "4j", 0, 0.2124, 0.5], ["F", "8o", 0.3002, 0, 0.2962]]}}, "notes_on_the_results": {"notes": ["DFT reaches this structure both by itself and after a learned potential has taken the relaxation's first steps. No distortion of lower symmetry was looked for, except any that an order of spins or orbitals brings, so the crystal may be unstable against one.", "Through its 6 F, Li shares edges with 2 Li, and corners with 4 Ag and 4 Tc. Through its 6 F, Ag shares edges with 2 Tc, and corners with 8 Li. Through its 6 F, Tc shares edges with 2 Ag, and corners with 8 Li.", "Without a U, the gap in r²SCAN of a compound with moments on an open d shell can be several times too narrow."]}, "run_times": {"relaxation_and_ground_state": ["The learned potential PET-MAD, first guess at the structure, which DFT may not use (12 atoms): 11 s on 4 vCPUs (Intel Xeon).", "r²SCAN single point, 17 runs: from 7 s (12 atoms, 96 k-points, light settings) to 54 s (24 atoms, 50 k-points, spin-polarised, light settings) on 4 vCPUs (Intel Xeon), summing to 6.7 min.", "r²SCAN single point, 5 runs (24 atoms, spin-polarised): from 4 s (48 k-points, light settings) to 14 s (54 k-points, light settings) on 16 vCPUs, summing to 43 s.", "r²SCAN relaxation, 2 runs (12 atoms, spin-polarised): 15 s (96 k-points, 7 steps) and 34 s (256 k-points, 10 steps) on 16 vCPUs (Intel Xeon).", "r²SCAN single point with band energies, 2 runs (24 atoms, 128 k-points, spin-polarised): 27 s (bands at 31 k-points) and 46 s (bands at 120 k-points) on 16 vCPUs (Intel Xeon).", "Together these used 71 vCPU-minutes."]}}